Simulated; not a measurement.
{"formula": "Rh2CrSi", "space_group": "I4/mmm", "property": "plasma frequency and Fermi velocity", "method": {"name": "r²SCAN", "program": "The DFT code and BoltzTraP2 26.3.1", "known_error": "In our tests on 28 metals, its plasma frequencies missed the measured ones by 13% in the median and were mostly too high, most of all in the magnets Fe and FeSn, at 1.7 and 2.6 times the measured."}, "notes": ["BoltzTraP2 interpolated the bands from 450 irreducible k-points. The sums over the Fermi surface are at 300 K, without spin–orbit coupling. The plasma frequency is Drude's, unscreened. All electrons are taken to have one mean free path λ, which isn't calculated. Correlations that make electrons heavier are left out.", "These are the figures of the magnetic order that is given, and can change much with that order.", "The remaining notes are on the crystal's structure and ground state.", "r²SCAN can give a metal moments that are too large, or that the real one lacks, and can choose the wrong order."], "values": {"plasma_frequency_eV": 2.64, "rms_fermi_velocity_1e5_m_per_s": 3.0, "resistivity_times_mean_free_path_1e-16_ohm_m2": 23.9, "lowest_plasma_frequency_eV": 2.15, "highest_plasma_frequency_eV": 3.41, "resistivity_times_mean_free_path_along_best_axis_1e-16_ohm_m2": 17.0, "resistivity_times_mean_free_path_along_worst_axis_1e-16_ohm_m2": 30.0}, "structure": {"cell": {"a": 3.898, "c": 6.868}, "sites": [["Rh", "4d", 0, 0.5, 0.25], ["Cr", "2a", 0, 0, 0], ["Si", "2b", 0, 0, 0.5]], "relaxed_in": "r²SCAN", "starting_structure": "a calculated one from the Alexandria database"}, "ground_state": {"method": "r²SCAN", "program": "dft", "energy_above_hull_meV_per_atom": 0, "magnetic_order": "antiferromagnetic"}, "notes_on_the_results": {"notes": ["The plasma frequency is 2.15 eV in the ab plane and 3.41 along c, with a root mean square of 2.64. On their own k-mesh, these sums have 0.39 states per eV and atom at the Fermi level.", "The resistivity times λ is 30.0 × 10⁻¹⁶ Ω m² in the ab plane and 17.0 along c, with a harmonic mean of 23.9."]}, "run_times": {"this_property": ["r²SCAN single point with band energies, 5 runs (8 atoms, 810 k-points, spin-polarised): from 16 s (bands at 84 k-points) to 20 s (bands at 450 k-points) on 16 vCPUs (Intel Xeon), summing to 88 s.", "BoltzTraP2, band interpolation and Boltzmann transport, 3 runs (8 atoms, 12 bands): from 4 s (84 irreducible k-points) to 5 s (450 irreducible k-points) on 4 vCPUs (AMD EPYC), summing to 14 s.", "Together these used 24 vCPU-minutes."]}}